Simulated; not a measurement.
{"title": "HF breaking the Ge–Si back bond of (*Ge)(*Si)(*SiH)GeH, on Si₀.₅Ge₀.₅(100)-(2×1), with one H on each dimer atom, at site 5", "sort": "cleavage of a back bond", "process": "chemical etching, by neutral molecules or atoms in a vacuum, with no ions, light or solvent", "equation": "(*Ge)(*Si)(*SiH)GeH + HF(g) → (*Ge)(*SiH)GeHF + *SiH", "notation": "A star marks an atom that is bound to the rest of the solid, a dot a dangling bond, and (g) one molecule or atom in the gas.", "surface": "Si₀.₅Ge₀.₅(100)-(2×1), with one H on each dimer atom.", "molecules": ["HF, hydrogen fluoride"], "series": [{"series": "A molecule breaks one of a surface atom's bonds (the proton's relay: none; the surface: Si₀.₅Ge₀.₅(100)-(2×1), with one H on each dimer atom; the site: 5; the bond: to *Si (a back bond); the atom's end groups: H; the atom's bonds to the solid: 3)", "what_changes": "the etchant", "here": "HF"}, {"series": "A molecule breaks one of a surface atom's bonds (the etchant: HF; the proton's relay: none; the surface: Si₀.₅Ge₀.₅(100)-(2×1), with one H on each dimer atom; the site: 5; the atom's end groups: H; the atom's bonds to the solid: 3; the kind of bond: one to the solid)", "what_changes": "the bond", "here": "to *Si (a back bond)"}, {"series": "A molecule breaks one of a surface atom's bonds (the etchant: HF; the proton's relay: none; the surface: Si₀.₅Ge₀.₅(100)-(2×1), with one H on each dimer atom; the site: 5; the bond: to *Si (a back bond); the atom's bonds to the solid: 3)", "what_changes": "the atom's end groups", "here": "H"}, {"series": "A molecule breaks one of a surface atom's bonds (the etchant: HF; the proton's relay: none; the atom's end groups: H; the atom's bonds to the solid: 3; the kind of bond: one to the solid)", "what_changes": "the surface and its site, and where an atom has unlike bonds the one that breaks", "here": "Si₀.₅Ge₀.₅(100)-(2×1), with one H on each dimer atom; site 5; (*Ge)(*Si)(*SiH)GeH; bond to *Si (a back bond)"}], "method": {"slab": "The slab was cut from the bulk crystal, with 7 atomic layers and an H-capped back. The lowest 2 layers and their H are held. For this record DFT relaxed all but the 32 held atoms of the slab's 80 (Ge₂₈Si₂₈H₂₄), in a periodic cell of 11.07 by 11.07 Å at 90° (1.22 nm²) that is 25 Å high. The cell's sides and the held atoms' places were set beforehand, with our DFT code, another plane-wave PAW code.", "dft": "Plane-wave PAW DFT in VASP 6.6.1, with a cutoff of 500 eV, a 2×2 mesh of k-points shifted from Γ by 0.5 and 0.5 of a step, Gaussian smearing of 0.01 eV and a dipole correction. Each gas is one molecule in a box, at the same cutoff. The PAW datasets are VASP's F_GW_new, Ge_GW, Ge_d, H_GW and Si, whose projectors are applied in real space on slabs. Of an element's two, the one with the d shell as valence is for its atoms in the bonds that the search named, those that leave, those bound to N, O or F before the step, and a gas's. Structures were converged on r²SCAN+rVV10's own forces, to 0.03 eV/Å unless a doubt says otherwise, by our optimiser, in which a learned potential only chooses the next point. A few later relaxations took BFGS steps instead. Each energy is then a single point from a fresh start, with its total moment held at a whole number. Where a closed shell on a slab had orbitals that polarise easily, or a narrow gap, a start with opposed moments was tried too, and a triplet if that won, if the gap was narrow or, in r²SCAN+rVV10, if one atom had filled and empty levels close together. A molecule with a small gap was tried at other total moments. Other methods began from r²SCAN+rVV10's moments, and on a slab kept an open shell's total. The lowest state is given, and that search can miss a lower one. The values in HSE06-D3(BJ), rev-vdW-DF2 and RPBE are such single points on r²SCAN+rVV10's structures, and not those methods' own minima or saddles. RPBE has no dispersion term, so can put a state that dispersion binds, as it does a large adsorbed molecule, far too high. Short launches in RPBE start each run, seed its spins, and print the charges of r²SCAN+rVV10's orbitals, which they then hold still. Their energies and forces, of which VASP can warn, aren't used. HSE06's exact exchange is on VASP's coarser grid (PRECFOCK = Fast), which by an estimate puts about 1% of such cases off by 0.02 to 0.05 eV, or over 10% of a small value.", "search": "Paths were searched with the potential PET-MAD (PET-MAD-S 1.6, learned from r²SCAN without spin), with D3(BJ) added. From 1 choice of reacting atoms it relaxed 98 poses with the bonds half made, tried to climb from 4 of them to saddles, and drove the bonds from 26 other starts, and found 1 path. 2 of the lowest paths were then tried in DFT. The record gives one that runs downhill from the gas if there is one, and otherwise the lowest, preferring those without side reactions. Each saddle has a negative curvature in DFT, and was followed down on both sides. A lower path, or another reaction altogether, may exist. Any barrier between the gas and the path's start wasn't searched for in DFT. Beside those counts, a second search from 25 new starts, with another learned potential, offered DFT one further path. The path that is given came from it. The lowest product was also sought by a second search, from new starts.", "clusters": "A value “on a cluster” is the slab's in HSE06-D3(BJ), plus the named method's less HSE06-D3(BJ)'s on H17FGe3Si6, which is cut from each structure around the reacting atoms, with H on its 12 cut bonds. A gas is its own cluster. Those runs are PySCF's, all-electron and scalar-relativistic (X2C), with density fitting and no counterpoise correction. The functionals are in x2c-TZVPPall with added diffuse functions, and the VV10 and rVV10 terms are evaluated on densities that were converged without them. Whatever the cluster leaves out, such as most of a molecule's binding by dispersion, stays the hybrid's. As a test of the cut, the change from r²SCAN+rVV10 to HSE06-D3(BJ) in the barrier differs by 0.00 eV between cluster and slab, or 0% of that value. In six steps of deposition, ωB97M-V's values on a cluster lay a mean 0.07 eV (6%) from its values on the whole slab in our DFT code, mostly binding more, and 0.19 eV (25%) for one adsorption.", "zero_point_terms": "They are harmonic, from the vibrations of 12 atoms at and around the reacting bonds, with all the others held. DFT's are from central differences of 0.03 Å, which soften the turning of an X–H, so that a free H₂'s or HF's reads up to about 200i cm⁻¹. "}, "known_errors": ["Where 17 saddles from the same search were set against experiments, mostly for small molecules on silicon and metals, r²SCAN+rVV10's energy from the gas was off by 0.38 eV on average (70% of their mean size), and too low in 16. Against seven measured activation energies of eliminations from silanes, halodisilanes and germanes in the gas, r²SCAN+rVV10 with zero-point terms was off by 0.18 eV on average (8%), and missed our mark on the changes between like reactions (0.28 eV off, or about 100% of their mean size). On those molecules ωB97M-V (7%) and CCSD(T) (5%) met our marks. The highest step of one atom's removal didn't predict the measured activation energies of eight whole etches of Si and SiO₂, and missed our mark. Three of those, all by halogens or their atoms, had a stage for which no path to a stable product was found, and the other five were off by 0.8 eV on average (about 80%). These checks, and any counts of repeated searches, are from calculations in our DFT code, another code. The quickest 26 of 28 steps that were searched afresh in both codes had the same sort of outcome, though in one a search found only a part of the path. Their r²SCAN+rVV10 barriers and other energies differed by a mean 0.018 eV (under 2%), and by at most 0.05 eV but for two reaction energies (0.13 and 0.28 eV), whose searches probably found different products. The other 2 weren't compared.", "In a random 44 steps with a whole barrier, a harder search from another seed moved that by a mean 0.04 eV (3%), and lowered no highest saddle by over 0.05 eV, but in two it found only a barrier 0.3 or 0.5 eV (5 or 48%) higher. Of eight with a partial or stray path, it lowered one by 1.05 eV (75% of those barriers' mean). Of 11 with no barrier, it gave a saddle in one. ", "Energies are electronic ones, extrapolated to no smearing, with no zero-point, thermal or entropy terms and no spin–orbit coupling. They hold for this slab and coverage, and the slab's size wasn't varied for this case."], "doubts": ["The alloy is one random arrangement, with each layer half Ge and every dimer Si–Ge, whereas Ge gathers at a real face."], "reacting_bonds": {"mechanism_searched": "The reacting Ge atom gains F, and the Si atom from which it parts gains H.", "site_and_mechanism": "directly", "bonds_to_form": ["Ge54–F81", "Si43–H82"], "bonds_to_break": ["F81–H82", "Ge54–Si43"]}, "outcome": "One saddle was found on the path.", "values": [{"quantity": "barrier", "definition": "The energy of the saddle less that of the path's start.", "eV": {"r²SCAN+rVV10": 1.86, "HSE06-D3(BJ)": 2.0, "rev-vdW-DF2": 1.73, "RPBE": 1.78, "ωB97M-V on a cluster": 2.07}, "agreement": "The slab's 3 methods with dispersion span 0.27 eV, or 15% of r²SCAN+rVV10's value.", "zero_point_term_to_add_eV": {"r²SCAN+rVV10": -0.11}}, {"quantity": "saddle's energy from the gas", "definition": "The energy of the saddle less that of the reactants apart. It's negative where the saddle lies below the gas's level.", "eV": {"r²SCAN+rVV10": 1.62, "HSE06-D3(BJ)": 1.8, "rev-vdW-DF2": 1.53, "RPBE": 1.82, "ωB97M-V on a cluster": 1.88}, "agreement": "The slab's 3 methods with dispersion agree on the sign, and span 0.27 eV, or 17% of r²SCAN+rVV10's value. RPBE, without dispersion, has the same sign as r²SCAN+rVV10.", "zero_point_term_to_add_eV": {"r²SCAN+rVV10": -0.07}}, {"quantity": "reverse barrier", "definition": "The energy of the saddle less that of the path's end.", "eV": {"r²SCAN+rVV10": 1.38, "HSE06-D3(BJ)": 1.39, "rev-vdW-DF2": 1.29, "RPBE": 1.3, "ωB97M-V on a cluster": 1.62}, "agreement": "The slab's 3 methods with dispersion span 0.10 eV, or 7% of r²SCAN+rVV10's value.", "zero_point_term_to_add_eV": {"r²SCAN+rVV10": -0.08}}, {"quantity": "largest rise", "definition": "Each method's own largest rise from one state to a later one, between the reactants and the products, among the states that it calculated. In r²SCAN+rVV10 it's from the path's start to the saddle.", "eV": {"r²SCAN+rVV10": 1.86, "HSE06-D3(BJ)": 2.0, "rev-vdW-DF2": 1.73, "RPBE": 1.82, "ωB97M-V on a cluster": 2.07}, "agreement": "The slab's 3 methods with dispersion span 0.27 eV, or 15% of r²SCAN+rVV10's value.", "zero_point_term_to_add_eV": {"r²SCAN+rVV10": -0.11}}, {"quantity": "adsorption energy", "definition": "The energy of the path's start less that of the reactants apart. It's negative where the gas binds, before it reacts. Only places near the reacting sites were searched.", "eV": {"r²SCAN+rVV10": -0.24, "HSE06-D3(BJ)": -0.19, "rev-vdW-DF2": -0.2, "RPBE": 0.04, "ωB97M-V on a cluster": -0.19}, "agreement": "The slab's 3 methods with dispersion agree on the sign, and span 0.05 eV, or 21% of r²SCAN+rVV10's value. RPBE, without dispersion, has the opposite sign to r²SCAN+rVV10.", "zero_point_term_to_add_eV": {"r²SCAN+rVV10": 0.04}}, {"quantity": "reaction energy", "definition": "The energy of the path's end less that of the reactants apart. It's negative where the step releases energy. The product is the minimum in which this path ends, and may not be the lowest.", "eV": {"r²SCAN+rVV10": 0.24, "HSE06-D3(BJ)": 0.41, "rev-vdW-DF2": 0.24, "RPBE": 0.52, "ωB97M-V on a cluster": 0.26}, "agreement": "The slab's 3 methods with dispersion agree on the sign, and span 0.17 eV, or 71% of r²SCAN+rVV10's value. RPBE, without dispersion, has the same sign as r²SCAN+rVV10.", "zero_point_term_to_add_eV": {"r²SCAN+rVV10": 0.01}}, {"quantity": "reaction energy to the lowest product found", "definition": "The same equation's energy, to the lowest product found, which was built from another form of it by exchanging the places of unlike groups on one or two atoms, and relaxed by DFT. No path to that product was calculated. This case's series take this value. Its route or site: directly. In it Si43 is bonded to H82, Si51, Si35 and Si34; Ge54 is bonded to H78, F81, Si55 and Ge46; F81 is bonded to Ge54; H82 is bonded to Si43.", "eV": {"r²SCAN+rVV10": 0.04, "HSE06-D3(BJ)": 0.24, "rev-vdW-DF2": 0.07, "RPBE": 0.39}, "agreement": "The slab's 3 methods with dispersion agree on the sign, and span 0.20 eV. RPBE, without dispersion, has the same sign as r²SCAN+rVV10."}], "rate_constants": {"about": "log₁₀ of rates in s⁻¹ over one saddle at one site, by harmonic transition-state theory. Each takes its method's energies, and r²SCAN+rVV10's quantum vibrations of the atoms that the zero-point terms cover, with those under 50 cm⁻¹ raised to that. The spread is that of the methods with dispersion. It isn't the whole error, since tunnelling, other paths, anharmonic motion and the other atoms' entropy are left out. None is given where a barrier is too low for the theory, or from a molecule that the method binds by under 3kT. They haven't been checked against measurements, and aren't rates of growth or etching.", "tables": [{"of": "From the gas over the saddle. It's for a free site and an ideal gas at 1 Torr, and holds while adsorbed molecules mostly desorb again. None is given where they would mostly fill the site.", "rates": [{"celsius": 25, "log10_per_second": {"r²SCAN+rVV10": -22.8, "HSE06-D3(BJ)": -25.9, "rev-vdW-DF2": -21.3, "RPBE": -26.2, "ωB97M-V on a cluster": -27.3}, "spread_in_decades": 6.0}, {"celsius": 250, "log10_per_second": {"r²SCAN+rVV10": -11.6, "HSE06-D3(BJ)": -13.4, "rev-vdW-DF2": -10.7, "RPBE": -13.5, "ωB97M-V on a cluster": -14.2}, "spread_in_decades": 3.5}, {"celsius": 600, "log10_per_second": {"r²SCAN+rVV10": -5.6, "HSE06-D3(BJ)": -6.6, "rev-vdW-DF2": -5.0, "RPBE": -6.7, "ωB97M-V on a cluster": -7.1}, "spread_in_decades": 2.1}]}, {"of": "From the path's start over the saddle. The molecule can desorb instead, so this doesn't rank gases by how readily they react.", "rates": [{"celsius": 25, "log10_per_second": {"r²SCAN+rVV10": -17.5, "HSE06-D3(BJ)": -19.8, "rev-vdW-DF2": -15.3, "RPBE": null, "ωB97M-V on a cluster": -21.1}, "spread_in_decades": 5.8}, {"celsius": 250, "log10_per_second": {"r²SCAN+rVV10": -4.9, "HSE06-D3(BJ)": -6.2, "rev-vdW-DF2": -3.7, "RPBE": null, "ωB97M-V on a cluster": -7.0}, "spread_in_decades": 3.3}]}, {"of": "Backwards from the path's end over the saddle.", "rates": [{"celsius": 25, "log10_per_second": {"r²SCAN+rVV10": -9.5, "HSE06-D3(BJ)": -9.6, "rev-vdW-DF2": -7.9, "RPBE": -8.1, "ωB97M-V on a cluster": -13.5}, "spread_in_decades": 5.6}, {"celsius": 250, "log10_per_second": {"r²SCAN+rVV10": 0.1, "HSE06-D3(BJ)": 0.0, "rev-vdW-DF2": 1.0, "RPBE": 0.9, "ωB97M-V on a cluster": -2.2}, "spread_in_decades": 3.2}, {"celsius": 600, "log10_per_second": {"r²SCAN+rVV10": 5.2, "HSE06-D3(BJ)": 5.2, "rev-vdW-DF2": 5.8, "RPBE": 5.7, "ωB97M-V on a cluster": 3.9}, "spread_in_decades": 1.9}]}]}, "states": {"about": "All of these are r²SCAN+rVV10's, unless a key names another method. An atom's number is its place in the cell, and a bonded neighbour is any atom within about 1.3 times the sum of the covalent radii, which at a saddle can be a mere contact. Energies count from the surface before the step, with any arriving gas far away. An imaginary wavenumber is from DFT's curvature along a direction that the optimiser's model gave, so its size is roughly a lower limit. Stiff vibrations are the harmonic ones above 1300 cm⁻¹, of the atoms around the reacting bonds alone. A slab's gap and edges are those of the whole thin slab at its k-points, surface states and underside included, so they aren't the material's own. Those points omit Γ, so they can overstate even the slab's gap, and serve only to compare states. Where a molecule has no bound empty level, its LUMO is a state of its box. The dipole is the whole cell's, and is positive where its positive end is on top. Bader's charges are left out where their basins were doubtful, and on a slab with covalent bonds between like atoms, where their signs can mislead. Hirshfeld's are on another scale, and are usually several times smaller. ", "in_order": [{"state": "the surface before the step", "is": "a minimum", "lengths_Å": {"Ge54–Si43": 2.4}, "stiff_vibrations_per_cm": [2058, 2154, 2158], "bonded_neighbours_Å": {"Si43": "Si51 2.34, Si35 2.36, Si34 2.39, Ge54 2.40", "Ge54": "H78 1.54, Si43 2.40, Si55 2.46, Ge46 2.44"}, "hirshfeld_charges_e": {"Si43": 0.0, "Ge54": 0.06}, "gap_eV": {"r²SCAN+rVV10": 1.68, "HSE06-D3(BJ)": 2.07}, "band_edges_from_the_vacuum_eV": {"r²SCAN+rVV10": {"highest_filled": -5.06, "lowest_empty": -3.38}, "HSE06-D3(BJ)": {"highest_filled": -5.26, "lowest_empty": -3.19}}, "dipole_e_Å": 0.01}, {"state": "the arriving gas", "is": "a molecule of HF", "lengths_Å": {"F81–H82": 0.92}, "stiff_vibrations_per_cm": [4055], "bonded_neighbours_Å": {"F81": "H82 0.92", "H82": "F81 0.92"}, "hirshfeld_charges_e": {"F81": -0.22, "H82": 0.22}, "homo_lumo_gap_eV": {"r²SCAN+rVV10": 9.72, "HSE06-D3(BJ)": 10.73}}, {"state": "the path's start", "is": "a minimum", "energy_eV": -0.24, "lengths_Å": {"Ge54–F81": 3.65, "Si43–H82": 3.11, "F81–H82": 0.93, "Ge54–Si43": 2.4}, "stiff_vibrations_per_cm": [2061, 2069, 2154, 3794], "bonded_neighbours_Å": {"Si43": "Si51 2.34, Si35 2.36, Si34 2.39, Ge54 2.40", "Ge54": "H78 1.54, Si43 2.40, Si55 2.45, Ge46 2.44", "F81": "H82 0.93", "H82": "F81 0.93"}, "hirshfeld_charges_e": {"Si43": 0.0, "Ge54": 0.06, "F81": -0.18, "H82": 0.16}, "gap_eV": {"r²SCAN+rVV10": 1.68, "HSE06-D3(BJ)": 2.07}, "dipole_e_Å": -0.02}, {"state": "the saddle", "is": "a saddle", "energy_eV": 1.62, "lengths_Å": {"Ge54–F81": 2.08, "Si43–H82": 1.84, "F81–H82": 1.11, "Ge54–Si43": 3.08}, "angles_deg": {"H82–F81–Ge54": 80, "Si43–Ge54–F81": 66, "F81–H82–Si43": 168, "Ge54–Si43–H82": 44}, "imaginary_wavenumber_per_cm": 587, "stiff_vibrations_per_cm": [2004, 2159, 2161], "bonded_neighbours_Å": {"Si43": "H82 1.84, Si51 2.34, Si35 2.36, Si34 2.37", "Ge54": "H78 1.55, F81 2.08, Ge46 2.44, Si55 2.44", "F81": "H82 1.11, Ge54 2.08", "H82": "F81 1.11, Si43 1.84"}, "hirshfeld_charges_e": {"Si43": -0.04, "Ge54": 0.19, "F81": -0.15, "H82": 0.04}, "gap_eV": {"r²SCAN+rVV10": 1.43, "HSE06-D3(BJ)": 1.83}, "dipole_e_Å": -0.1}, {"state": "the path's end", "is": "a minimum", "energy_eV": 0.24, "lengths_Å": {"Ge54–F81": 1.77, "Si43–H82": 1.48, "F81–H82": 2.31, "Ge54–Si43": 3.67}, "stiff_vibrations_per_cm": [2027, 2151, 2185, 2216], "bonded_neighbours_Å": {"Si43": "H82 1.48, Si51 2.34, Si34 2.35, Si35 2.35", "Ge54": "H78 1.55, F81 1.77, Si55 2.43, Ge46 2.51", "F81": "Ge54 1.77", "H82": "Si43 1.48"}, "hirshfeld_charges_e": {"Si43": 0.05, "Ge54": 0.25, "F81": -0.24, "H82": -0.09}, "gap_eV": {"r²SCAN+rVV10": 1.75, "HSE06-D3(BJ)": 2.15}, "dipole_e_Å": -0.17}]}, "structures": {"about": "Positions in Å of the reacting groups and the atoms that hold them, with the vacuum along +z. The minima and saddles are r²SCAN+rVV10's. The slab is periodic in its plane, so two bonded atoms may be printed a cell apart.", "the path's start": "Si34 5.54 8.30 12.66; Si35 2.76 11.06 12.36; Si43 4.07 9.77 13.83; Ge46 1.29 6.99 13.94; Si51 4.98 11.53 15.08; Ge54 2.26 8.88 15.13; Si55 0.51 10.59 15.08; H78 2.67 8.56 16.58; F81 5.59 8.40 16.57; H82 5.45 9.32 16.58", "the saddle": "Si34 5.55 8.34 12.64; Si35 2.76 10.99 12.43; Si43 4.10 9.73 13.90; Ge46 1.23 6.94 13.92; Si51 5.03 11.52 15.09; Ge54 1.69 8.70 15.53; Si55 0.38 10.72 15.11; H78 1.16 8.21 16.91; F81 3.51 8.50 16.51; H82 3.85 8.89 15.53", "the path's end": "Si34 5.62 8.31 12.56; Si35 2.75 11.02 12.38; Si43 4.21 9.76 13.74; Ge46 1.24 7.01 14.07; Si51 5.00 11.47 15.13; Ge54 1.41 8.73 15.88; Si55 0.26 10.75 15.16; H78 0.59 8.15 17.06; F81 2.93 9.07 16.72; H82 3.37 8.78 14.47"}, "run_times": ["search for the step's paths with the learned potential PET-MAD and D3(BJ) (82 atoms): 4,590 s on 16 vCPUs (AMD EPYC).", "starts for a second search with the learned potential PET-MAD and D3(BJ) (82 atoms): 229 s on 8 vCPUs (AMD EPYC).", "searches for saddles and their ends with a learned potential, and not DFT (82 atoms): 32 s on one shared H100.", "single points on a second search's paths with the learned potential PET-MAD and D3(BJ) (82 atoms): 20 s on 4 vCPUs (Intel Xeon).", "search for the lowest product with the learned potential PET-MAD and D3(BJ) (82 atoms): 125 s on 16 vCPUs (AMD EPYC).", "first guesses at the step's saddles with the learned potential PET-MAD and D3(BJ) (82 atoms): 303 s on 16 vCPUs (AMD EPYC).", "relaxations with a learned potential, and not DFT (82 atoms): 15 s on one shared H100.", "checks of the proposed structures with the learned potential PET-MAD and D3(BJ) (82 atoms): 13 s on 8 vCPUs (Intel Xeon).", "single points of a molecule or a capped cluster in HSE06-D3(BJ), ωB97M-V, r²SCAN+rVV10, in a triple-zeta basis, in PySCF, 4 runs (25 to 27 atoms): 209 to 340 s each on 16 vCPUs (AMD EPYC).", "single points of a molecule or a capped cluster in HSE06-D3(BJ), ωB97M-V, r²SCAN+rVV10, in a triple-zeta basis, in PySCF (2 atoms): 10 s on 8 vCPUs (AMD EPYC)."]}